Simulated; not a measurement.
{"formula": "Tl3TaS4", "space_group": "I-43m", "property": "the gap's shift by zero-point motion and by warming, and its slope", "method": {"name": "the gap with temperature, starting from the crystal as relaxed in r²SCAN+rVV10", "program": "VASP 6.6.1; our DFT code; the learned potential PET-OMAD; the learned potential PET-MAD", "settings": {"functional": "r2SCAN"}, "run_in": "r²SCAN", "in_general": "Second-order perturbation theory (Allen, Heine and Cardona, non-adiabatic) shifts the ground state's band edges by PBEsol's or r²SCAN's harmonic phonons, corrected for long polar waves. Thermal expansion comes from a learned potential, which relaxes the crystal itself, and its effect from the ground state's method. Anharmonicity, spin–orbit coupling and excitons are omitted. PBE's zero-point shifts mostly lie within 25% of measured ones (Miglio and others, 2020), and slopes are usually too gentle. A run that names no functional takes r²SCAN where the tool allows that for the crystal, and otherwise PBEsol. In our tests on 15 crystals, r²SCAN's zero-point shifts were 40% over measured ones at the median. PBEsol's shifts are ABINIT's or Quantum ESPRESSO 7.5's, with our own pseudopotentials. r²SCAN's are VASP's, from displaced supercells. Our scripts join the sums and work out α, the expansion, supercells' force constants and, outside ABINIT, the longest waves."}, "structure": {"cell": {"a": 7.652}, "sites": [["Tl", "6b", 0, 0.5, 0.5], ["Ta", "2a", 0, 0, 0], ["S", "8c", 0.1718, 0.1718, 0.1718]], "relaxed_in": "r²SCAN+rVV10", "starting_structure": "a measured one from the Crystallography Open Database"}, "values": {"zero-point_shift_of_the_gap_with_r²SCAN's_phonons_in_meV": null, "shift_of_the_gap_at_300_K_from_the_static_crystal's_with_r²SCAN's_phonons_in_meV": null, "change_of_the_gap_with_temperature_near_300_K_with_r²SCAN's_phonons_in_meV/K": null, "change_of_the_gap_with_temperature_near_300_K_at_a_fixed_lattice_with_r²SCAN's_phonons_in_meV/K": null, "zero-point_shift_of_the_gap_at_a_fixed_lattice_with_r²SCAN's_phonons_in_meV": null, "shift_of_the_gap_at_300_K_at_a_fixed_lattice_with_r²SCAN's_phonons_in_meV": null, "band_gap_at_300_K_with_r²SCAN's_phonons_in_eV": null, "Fröhlich_coupling_α_of_the_more_strongly_coupled_carrier_with_r²SCAN's_phonons": null}, "notes_on_the_results": {"notes": ["The gap with temperature, by the non-adiabatic theory of Allen, Heine and Cardona in VASP, with r²SCAN's electrons and harmonic phonons in the ground state's own cell: no result. In r²SCAN it has an imaginary phonon, of 1i meV, away from Γ, so there are no harmonic vibrations to average over. So soft a mode depends on the functional and the meshes, and needn't mean that the crystal distorts. That phonon's wave vector is (1, 0, 0), in the reciprocal axes of the printed cell."]}, "run_times": {"this_calculation": ["Our DFT code, r²SCAN single point (8 atoms, 4×4×4 k-mesh): 15 s on 4 vCPUs (Intel Xeon).", "Our DFT code, r²SCAN DFPT permittivity and Born charges with their ground state (8 atoms, 4×4×4 k-mesh, further k-points of its own for the field's response): 15 s on 4 vCPUs (AMD EPYC).", "The learned potential PET-OMAD, relaxation, and quasi-harmonic phonons in supercells (8-atom unit cell): 51 s on 4 vCPUs (AMD EPYC).", "The learned potential PET-MAD, relaxation, and quasi-harmonic phonons in supercells (8-atom unit cell): 80 s on 4 vCPUs (AMD EPYC)."]}}